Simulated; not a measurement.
{"formula": "MgCr2O4", "space_group": "Fd-3m", "property": "relaxed structure and ground state", "method": {"name": "rev-vdW-DF2", "program": "VASP 6.6.1", "in_general": "The crystal is relaxed with density functional theory in VASP, a plane-wave PAW code, using rev-vdW-DF2, a nonlocal van der Waals functional, with spin. DFT starts from a learned potential's guess (PET-MAD or PET-OMat) where that lies near the starting structure, and from the starting structure too where the guess goes far. A few collinear magnetic orders are tried wherever a moment survives, and the relaxation keeps the starting symmetry unless such an order lowers it. All this is at 0 K, for perfectly ordered crystals, without zero-point energy, spin–orbit coupling or a Hubbard U. VASP gives the energies, forces and stresses, and our own optimiser moves the atoms and the cell, with the stress corrected for the finite cutoff.", "caveats": ["This functional's exchange is a GGA's, which makes a magnetic insulator's gap far too narrow, or closes it. In our test rev-vdW-DF2 gave NiCl₂ 1.0 eV, where HSE06 gave 4.2."]}, "notes": ["This functional's exchange is a GGA's, which makes a magnetic insulator's gap far too narrow, or closes it. In our test rev-vdW-DF2 gave NiCl₂ 1.0 eV, where HSE06 gave 4.2."], "structure": {"origin_choice": 2, "cell": {"a": 8.342}, "sites": [["Mg", "8a", 0.125, 0.125, 0.125], ["Cr", "16d", 0.5, 0.5, 0.5], ["O", "32e", 0.261, 0.261, 0.261]], "relaxed_in": "rev-vdW-DF2", "starting_structure": "a measured one from the Crystallography Open Database", "before_relaxation": {"space_group": "Fd-3m", "origin_choice": 2, "cell": {"a": 8.327}, "sites": [["Mg", "8a", 0.125, 0.125, 0.125], ["Cr", "16d", 0.5, 0.5, 0.5], ["O", "32e", 0.2589, 0.2589, 0.2589]]}}, "values": {"volume_Å3_per_atom": 10.37, "density_g_per_cm3": 4.4, "formation_energy_eV_per_atom": -2.374, "band_gap_eV": 1.72, "least_direct_gap_eV": 1.72, "magnetic_order": "antiferromagnetic", "net_spin_moment_μB_per_formula_unit": 0.0, "largest_atomic_spin_moment_μB": 2.33}, "measured": ["Measured at an unlisted temperature: a = 8.329 Å (Tarantino et al., IUCrJ, 2016; COD 1543900). The relaxed volume is 0.5% larger. In the measured cell, the relaxed fractional coordinates put every atom within 0.01 Å of its measured place.", "The calculation began from the structure of COD 1533115 (Ehrenberg et al., Powder Diffraction 17, 230, 2002)."], "notes_on_the_results": {"notes": ["Relaxed MgCr₂O₄: space group Fd-3m, 14 atoms in the primitive cell, 10.37 Å³ per atom, 4.40 g/cm³", "Neighbours: Mg has 4 O at 1.97 Å [MgO₄ tetrahedron]. Cr has 6 O at 2.00 Å [CrO₆ octahedron, angles 85 to 95°]. O has 1 Mg at 1.97 Å and 3 Cr at 2.00 Å. The shortest Cr–Cr distance is 2.95 Å, Mg–Cr 3.46 Å and Mg–Mg 3.61 Å.", "Formation energy: −2.374 eV per atom, from hcp Mg (space group P6_3/mmc), antiferromagnetic bcc Cr (space group Im-3m) and O₂ molecules.", "Magnetism: antiferromagnetic, with no net moment. Spins are opposed in 2/3 of the Cr–Cr pairs at 2.95 Å. The spins form (210) layers 0.9 Å apart, two up and two down. The moments within atomic spheres, whose radii are about 0.4 of each atom's shortest bond and so grow with it, are Cr ±2.33 μB.", "This is the lowest state found from six collinear starts. On the structure relaxed from parallel spins, rougher runs with fewer k-points give the states these energies in meV per Cr, by the share of Cr–Cr pairs that are opposed: this order (2/3 at 2.96 Å and 1/3 at 5.13 Å), −61; 2/3 at 2.96 Å and 2/3 at 5.13 Å, −57; half at 2.96 Å and half at 5.13 Å, −44; 1/3 at 2.96 Å and 2/3 at 5.13 Å, −32; parallel, 0. With each relaxed and with the full k-points, this state lies 71 meV per Cr below parallel spins. The list leaves out the state without moments, which lies at +1251.", "This order strains the crystal by up to 0.6% and shifts atoms by up to 0.02 Å, which is averaged out in the structure above.", "Band gap (rev-vdW-DF2): 1.72 eV, direct. That is in the zone of the magnetic cell, which is twice as large as the crystal's primitive cell and folds its bands."]}, "run_times": {"this_calculation": ["The learned potential PET-OMat, first guess at the structure, which DFT may not use (14 atoms): 10 s on 4 vCPUs (Intel Xeon).", "VASP, rev-vdW-DF2 single point, 7 runs (14 atoms): from 35 s (4×4×4 k-mesh, light settings) to 2.8 min (4×4×4 k-mesh, spin-polarised, light settings) on 16 vCPUs, summing to 8.9 min.", "VASP, rev-vdW-DF2 single point, 4 runs (28 atoms, spin-polarised): from 2.8 min (32 k-points, light settings) to 3.2 min (64 k-points) on 32 vCPUs, summing to 12 min.", "The learned potential PET-OMat, finite-difference Hessian to precondition DFT's relaxation, 4 runs: from 7 s (14 atoms) to 9 s (28 atoms) on 4 vCPUs (Intel Xeon), summing to 32 s.", "VASP, rev-vdW-DF2 relaxation, 2 runs (14 atoms, spin-polarised, 3 steps): 2.1 min (3×3×3 k-mesh) and 3.1 min (4×4×4 k-mesh) on 16 vCPUs (AMD EPYC).", "VASP, rev-vdW-DF2 relaxation, 2 runs (28 atoms, 3×3×3 k-mesh, spin-polarised, 4 steps): 5.0 to 6.7 min each on 32 vCPUs (AMD EPYC).", "VASP, rev-vdW-DF2 single point with band energies (28 atoms, 64 k-points, bands at 106 k-points, spin-polarised): 24 min on 32 vCPUs (AMD EPYC).", "Together these used 29 vCPU-hours."]}}